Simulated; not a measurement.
{"formula": "TbIr4B4", "space_group": "P4_2/n", "property": "orbital make-up of the electronic states", "method": {"name": "r²SCAN, with Löwdin's projections of the states", "program": "our DFT code", "known_error": "In our tests on 61 crystals, our DFT code and VASP agreed within 0.05 eV on a centre and 1 point on a share nine times in ten, but another choice of orbitals often changes a share by 10 to 60% of itself, and typically moves a centre by 0.1 eV, or by 0.3 for an early metal's d and 0.7 for a metal's p."}, "notes": ["Our DFT code projects the states on free atoms' orbitals, made orthogonal by Löwdin's method, and our own script averages over energy, so counts and shares are approximate.", "A shell's centre is the mean energy of the middle 80% of its filled states, over all its element's atoms, and its marks are the means around their 10% and 90% points. Its count includes its share of the bonds, so a formally empty shell has one too.", "Energies are from the Fermi level, and states are counted down to −12 eV, or −17 for Tb 5d and B 2p. A shell may have gaps between its marks, so its centre is a mean and needn't be a level. Weight in a distant band can pull a mark far out, and the centre too.", "Densities of states are of both spins, and are converged to about 5%, except beside narrow peaks and in dips. Those at the Fermi level are averaged over about 0.1 eV, so beside a steep edge they take in its tail.", "The rest of the states lies in shells that aren't named, such as most elements' outer s, or in no orbital, as between the atoms. Most metals' empty p shells aren't projected on, so their neighbours' counts and shares take in part of that weight.", "The d shell of Tb is wide enough to take in part of the neighbours' states, so its weight in the filled states and at the Fermi level can be too high.", "These states are calculated without spin–orbit coupling, which would split Ir 5d.", "The remaining notes are on the crystal's structure and ground state.", "Tb is calculated as trivalent, with its 4f electrons held in the core, so their moment and levels are left out. Its PAW file is pslibrary's, regenerated with an added f projector that was set by agreement with VASP.", "The ground state's values with spin–orbit coupling are our DFT code's without it, plus the changes that VASP finds in r²SCAN, since our DFT code can't add it with our PAW files that hold 4f electrons in the core."], "structure": {"origin_choice": 2, "cell": {"a": 7.604, "c": 3.962}, "sites": [["Tb", "2a", 0.25, 0.25, 0.25], ["Ir", "8g", 0.0895, 0.6408, 0.1381], ["B", "8g", 0.0273, 0.9072, 0.1399]], "relaxed_in": "r²SCAN", "starting_structure": "a calculated one from the Materials Project"}, "values": {"filled_shells": {"Tb 5d": {"electrons_per_atom": 2.0, "centre_eV": -3.48, "lower_mark_eV": -8.9, "upper_mark_eV": -0.6}, "Ir 5d": {"electrons_per_atom": 7.8, "centre_eV": -4.12, "lower_mark_eV": -7.4, "upper_mark_eV": -1.3}, "B 2p": {"electrons_per_atom": 2.5, "centre_eV": -5.45, "lower_mark_eV": -9.0, "upper_mark_eV": -2.1}}, "states_at_the_fermi_level_per_eV_per_atom": 0.24, "mean_states_per_eV_per_atom_in_ranges_from_the_fermi_level": {"−1.5 to 0 eV": 0.39, "−0.3 to 0 eV": 0.29, "0 to 0.3 eV": 0.21, "0 to 1.5 eV": 0.33}, "shares_at_the_fermi_level_percent": {"Ir 5d": 63, "B 2p": 16, "Tb 5d": 12, "the rest": 9}, "states_at_the_fermi_level_per_eV_per_atom_of_its_element": {"Tb 5d": 0.26, "Ir 5d": 0.34, "B 2p": 0.09}}, "ground_state": {"method": "r²SCAN", "program": "our DFT code", "energy_above_hull_meV_per_atom": 0, "magnetic_order_without_4f_moments": "none"}, "notes_on_the_results": {"notes": ["Within 1.5 eV of the Fermi level the density of states, per eV and atom and averaged over about 0.1 eV, is highest (0.64) at −1.25 eV. Within 1.5 eV of the Fermi level it is lowest (0.16) at −0.90 eV."]}, "run_times": {"this_property": ["Our DFT code, r²SCAN single point with density of states (18 atoms, 225 k-points, 1,377-point k-mesh for the density of states): 33 s on 16 vCPUs (AMD EPYC)."]}}